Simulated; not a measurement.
{"series": "Light atoms in amorphous Ta₂N", "what_changes": "the guest", "about": "These values are gathered from the members' own records, and the series may have further members that aren't given here. A pair of members is compared in the methods that have both. The methods disagree on it if two put it in opposite orders, each by more than any stated margin, and it's otherwise too close to tell if one is within that margin. Signs are counted likewise. A percentage is null where the mean size is within the margin. Agreement between methods doesn't show that they're right.", "quantities": [{"quantity": "the solution energy at a cell's lowest site, from the element's gas (or diamond, or α-boron), in eV", "methods_and_checks": ["Plane-wave PAW DFT in VASP 6.6.1, as means over periodic cells of 100 to 120 atoms that learned potentials quenched. The learned potential PET-MAD-S 1.6 mapped the guest's sites and hops. r²SCAN chose among them, and relaxed the lowest site and the highest saddle. PBEsol and RPBE are single points on those structures, scaled to their own volumes of the host, and may themselves prefer others. No value includes vibrations, and the search can miss a lower site or chain. Between the cells of one glass, the activation energy of diffusion has a standard deviation of about 15%. The solution energy's is 0.06 eV for H in alloys and 0.2 eV in nitrides and carbides (of a typical 0.4 eV), 0.2 to 0.3 eV for N, O and F (about 10%), 0.3 to 0.4 eV for B, C and Cl (35 to 50%), and 0.2, 0.45 and 0.7 eV for He, S and Ar (about 20%). Br's is 0.7 eV, as large as its typical value. A smaller difference between two hosts may be chance. This sort of case hasn't been checked against measurements. For H in metallic glasses, the same calculation mostly gave barriers that were too high, by 30 to 80%, and too low a D."], "members": [{"member": "H", "r²SCAN": -0.62, "PBEsol": -0.7, "RPBE": -0.4}, {"member": "He", "note": "Its record lists doubts.", "r²SCAN": 1.23, "PBEsol": 1.32, "RPBE": 1.36}, {"member": "B", "note": "Its record lists doubts.", "r²SCAN": -1.66, "PBEsol": -1.64, "RPBE": -1.51}, {"member": "C", "note": "Its record lists doubts.", "r²SCAN": -1.42, "PBEsol": -1.36, "RPBE": -1.27}, {"member": "N", "note": "The chain is one on which the added N atom itself travels. Trading places with the host's own N wasn't searched, and may be easier. Its record lists doubts.", "r²SCAN": -2.45, "PBEsol": -2.49, "RPBE": -1.76}, {"member": "O", "note": "Its record lists doubts.", "r²SCAN": -4.24, "PBEsol": -4.03, "RPBE": -3.51}, {"member": "F", "note": "Its record lists doubts.", "r²SCAN": -3.99, "PBEsol": -3.62, "RPBE": -3.35}, {"member": "S", "note": "Its record lists doubts.", "r²SCAN": -2.85, "PBEsol": -3.07, "RPBE": -2.29}, {"member": "Cl", "note": "Its record lists doubts.", "PBEsol": -0.89}, {"member": "Ar", "note": "The mean activation energies are over only 2 of the 3 cells. Its record lists doubts.", "r²SCAN": 3.44, "PBEsol": 3.44, "RPBE": 3.75}, {"member": "Br", "note": "Its record lists doubts.", "PBEsol": 0.0, "RPBE": 0.64}]}, {"quantity": "the activation energy of permeation: the highest saddle on the lowest endless chain, from the element's gas (or diamond, or α-boron), in eV", "methods_and_checks": ["Plane-wave PAW DFT in VASP 6.6.1, as means over periodic cells of 100 to 120 atoms that learned potentials quenched. The learned potential PET-MAD-S 1.6 mapped the guest's sites and hops. r²SCAN chose among them, and relaxed the lowest site and the highest saddle. PBEsol and RPBE are single points on those structures, scaled to their own volumes of the host, and may themselves prefer others. No value includes vibrations, and the search can miss a lower site or chain. Between the cells of one glass, the activation energy of diffusion has a standard deviation of about 15%. The solution energy's is 0.06 eV for H in alloys and 0.2 eV in nitrides and carbides (of a typical 0.4 eV), 0.2 to 0.3 eV for N, O and F (about 10%), 0.3 to 0.4 eV for B, C and Cl (35 to 50%), and 0.2, 0.45 and 0.7 eV for He, S and Ar (about 20%). Br's is 0.7 eV, as large as its typical value. A smaller difference between two hosts may be chance. This sort of case hasn't been checked against measurements. For H in metallic glasses, the same calculation mostly gave barriers that were too high, by 30 to 80%, and too low a D."], "members": [{"member": "H", "r²SCAN": 0.26, "PBEsol": 0.09, "RPBE": 0.41}, {"member": "He", "note": "Its record lists doubts.", "r²SCAN": 4.01, "PBEsol": 3.91, "RPBE": 4.14}, {"member": "B", "note": "Its record lists doubts.", "r²SCAN": 1.7, "PBEsol": 1.47, "RPBE": 1.58}, {"member": "C", "note": "Its record lists doubts.", "r²SCAN": 1.32, "PBEsol": 1.29, "RPBE": 1.24}, {"member": "N", "note": "The chain is one on which the added N atom itself travels. Trading places with the host's own N wasn't searched, and may be easier. Its record lists doubts.", "r²SCAN": -0.29, "PBEsol": -0.38, "RPBE": 0.12}, {"member": "O", "note": "Its record lists doubts.", "r²SCAN": -2.13, "PBEsol": -2.09, "RPBE": -1.63}, {"member": "F", "note": "Its record lists doubts.", "r²SCAN": -1.14, "PBEsol": -0.75, "RPBE": -0.54}, {"member": "S", "note": "Its record lists doubts.", "PBEsol": 0.69, "RPBE": 1.24}, {"member": "Cl", "note": "Its record lists doubts.", "r²SCAN": 2.79, "PBEsol": 2.45, "RPBE": 3.09}, {"member": "Ar", "note": "The mean activation energies are over only 2 of the 3 cells. Its record lists doubts.", "r²SCAN": 9.18, "PBEsol": 8.74, "RPBE": 9.16}, {"member": "Br", "note": "Its record lists doubts.", "r²SCAN": 4.45, "PBEsol": 3.94, "RPBE": 4.54}]}, {"quantity": "the activation energy of diffusion: the highest saddle on the lowest endless chain, over the lowest site, in eV", "methods_and_checks": ["Plane-wave PAW DFT in VASP 6.6.1, as means over periodic cells of 100 to 120 atoms that learned potentials quenched. The learned potential PET-MAD-S 1.6 mapped the guest's sites and hops. r²SCAN chose among them, and relaxed the lowest site and the highest saddle. PBEsol and RPBE are single points on those structures, scaled to their own volumes of the host, and may themselves prefer others. No value includes vibrations, and the search can miss a lower site or chain. Between the cells of one glass, the activation energy of diffusion has a standard deviation of about 15%. The solution energy's is 0.06 eV for H in alloys and 0.2 eV in nitrides and carbides (of a typical 0.4 eV), 0.2 to 0.3 eV for N, O and F (about 10%), 0.3 to 0.4 eV for B, C and Cl (35 to 50%), and 0.2, 0.45 and 0.7 eV for He, S and Ar (about 20%). Br's is 0.7 eV, as large as its typical value. A smaller difference between two hosts may be chance. This sort of case hasn't been checked against measurements. For H in metallic glasses, the same calculation mostly gave barriers that were too high, by 30 to 80%, and too low a D."], "members": [{"member": "H", "r²SCAN": 0.88, "PBEsol": 0.79, "RPBE": 0.81}, {"member": "He", "note": "Its record lists doubts.", "r²SCAN": 2.78, "PBEsol": 2.59, "RPBE": 2.78}, {"member": "B", "note": "Its record lists doubts.", "r²SCAN": 3.36, "PBEsol": 3.11, "RPBE": 3.09}, {"member": "C", "note": "Its record lists doubts.", "r²SCAN": 2.74, "PBEsol": 2.66, "RPBE": 2.51}, {"member": "N", "note": "The chain is one on which the added N atom itself travels. Trading places with the host's own N wasn't searched, and may be easier. Its record lists doubts.", "r²SCAN": 2.16, "PBEsol": 2.11, "RPBE": 1.88}, {"member": "O", "note": "Its record lists doubts.", "r²SCAN": 2.1, "PBEsol": 1.94, "RPBE": 1.88}, {"member": "F", "note": "Its record lists doubts.", "r²SCAN": 2.85, "PBEsol": 2.88, "RPBE": 2.81}, {"member": "S", "note": "Its record lists doubts.", "r²SCAN": 3.9, "PBEsol": 3.76, "RPBE": 3.52}, {"member": "Cl", "note": "Its record lists doubts.", "r²SCAN": 3.77, "PBEsol": 3.35, "RPBE": 3.48}, {"member": "Ar", "note": "The mean activation energies are over only 2 of the 3 cells. Its record lists doubts.", "r²SCAN": 5.41, "PBEsol": 5.02, "RPBE": 5.04}, {"member": "Br", "note": "Its record lists doubts.", "r²SCAN": 4.3, "PBEsol": 3.94, "RPBE": 3.91}], "agreement": {"margin": 0.05, "all methods": {"on_each_member's_sign": {"agree": 11, "disagree": 0}, "on_each_pair's_order": {"agree": 51, "disagree": 1, "too_close_to_tell": 3}}, "PBEsol against r²SCAN": {"on_each_member's_sign": {"agree": 11, "disagree": 0}, "on_each_pair's_order": {"agree": 54, "disagree": 0, "too_close_to_tell": 1}, "mean_difference": -0.191, "mean_absolute_difference_as_percent_of_the_mean_size": 6.3, "mean_absolute_difference_in_changes_between_members_as_percent_of_their_mean_size": 12.3}, "RPBE against r²SCAN": {"on_each_member's_sign": {"agree": 11, "disagree": 0}, "on_each_pair's_order": {"agree": 51, "disagree": 0, "too_close_to_tell": 4}, "mean_difference": -0.231, "mean_absolute_difference_as_percent_of_the_mean_size": 7.4, "mean_absolute_difference_in_changes_between_members_as_percent_of_their_mean_size": 11.2}}}]}